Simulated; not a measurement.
{"formula": "Rh7Sb", "space_group": "Fm-3m", "property": "optical response and colour of a metal", "method": {"name": "r²SCAN", "program": "dft", "known_error": "In our tests on 21 metals, its reflectance near 633 nm missed the measured one by 4 percentage points in the median, but by 19 to 28 in copper, TiN and AuAl₂, and in an earlier test by 38 in VN."}, "notes": ["The spectrum is that of independent particles, without local fields or spin–orbit coupling. The free electrons' damping isn't calculated, but taken as 0.1 eV. The transitions between bands are smeared by 0.1 eV, and their lifetimes, which would smooth peaks and dips, are left out.", "A reflectance is a flat surface's at normal incidence, and the colour is that of its mirror reflection in daylight. They and ε are means over polarisations. The film is free-standing and has that mean ε, and the sunlight is AM1.5G. The sphere is far smaller than the wavelength, and a value for a range is a mean over photon energy. The dip is the lowest clear local minimum from 390 to 750 nm, and its place is only rough.", "The lowest plasmon is taken as the first energy at which ε₁ rises through zero with an ε₂ under 2, or under 5 if that zero is sharp."], "structure": {"cell": {"a": 7.724}, "sites": [["Rh", "4a", 0, 0, 0], ["Rh", "24d", 0, 0.25, 0.25], ["Sb", "4b", 0.5, 0.5, 0.5]], "relaxed_in": "r²SCAN", "starting_structure": "a calculated one from the Alexandria database"}, "values": {"unscreened_plasma_energy_of_free_electrons_eV": 5.84, "lowest_plasmon_eV": null, "interband_onset_eV": null, "reflectance_percent": {"450 nm": 66, "550 nm": 74, "633 nm": 76, "650 nm": 75}, "permittivity_at_633_nm": {"ε1": -24, "ε2": 32}, "dip_in_reflectance": {"wavelength_nm": 420, "reflectance_percent": 61}, "interband_ε2": {"0.5 eV": 146, "0.75 eV": 101, "1 eV": 68, "1.25 eV": 50, "1.5 eV": 42, "2 eV": 30, "3 eV": 16, "5 eV": 6.0}, "plasmonic_quality_−ε1/ε2_at_633_nm": 0.74, "colour_CIELAB": {"L*": 89, "a*": -1, "b*": 6, "C*": 6}, "sunlight_absorbed_by_an_opaque_piece_percent": 24, "daylight_through_a_10_nm_film_percent": 14, "absorption_of_a_small_sphere_in_water_um2_per_um3": {"400 to 700 nm": 11, "700 to 1350 nm": 2.4}, "mean_interband_ε2_from_800_to_2500_nm": 75}, "ground_state": {"method": "r²SCAN", "program": "dft", "energy_above_hull_meV_per_atom": 18, "magnetic_order": "none"}, "notes_on_the_results": {"notes": ["The mean ε₁ first rises through zero at 9.69 eV, but with an ε₂ of 2.5 that is too damped to count as a plasmon. With such a loss a zero counts only if its width is under a fifth of its energy, and this one's width is 4.68 eV. The mean ε has no plasmon up to 24 eV.", "The mean ε₂ of the transitions between bands is already over 1 at 0.3 eV, the lowest energy that is looked at, so no onset is given.", "The absorption of a small sphere of it in water has no strong, clear peak between 0.5 and 5 eV, but rises to 89 μm² per μm³ by 5 eV. The sphere's plasmon needs ε₁ near −3.5 and a small ε₂."]}, "run_times": {"this_property": ["r²SCAN single point with independent-particle optics (8 atoms, 8×8×8 k-mesh, 140 bands, k·p interpolation between the k-points): 57 s on 4 vCPUs (AMD EPYC)."]}}